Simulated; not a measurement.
{"formula": "RuAsP", "space_group": "Pmn2_1", "property": "electronic permittivity and Born charges", "method": {"name": "HSE06 perturbation theory, with the ions held, on the structure from r²SCAN", "program": "dft", "known_error": "In our tests of HSE06 on 19 crystals without moments, the electronic permittivity was typically 2% from the measured one, and at worst 35% too low."}, "notes": ["The indices and the reflectance, at normal incidence, hold well below the gap and above the vibrations, and the polarisability is by Clausius and Mossotti's relation. A single permittivity is a mean over directions, and the single index and the reflectance follow from the mean electronic permittivity. The principal indices are listed lowest first, and the birefringence is their spread.", "Tensors have x along a and y in the plane of a and b, and a Born tensor is that of the atom at its site's listed position, with a row for each direction of the field.", "The structure's stability wasn't tested in HSE06."], "caution": "Some of these results are doubtful; see the notes after them.", "values": {"electronic_permittivity": 16.1, "refractive_index": 4.01, "principal_refractive_indices": [3.798, 4.093, 4.129], "birefringence": 0.33, "reflectance_below_the_gap": 0.361, "electronic_polarisability_Å3_per_formula_unit": 9.38, "electronic_permittivity_tensor": [[14.4, 0, 0], [0, 16.8, 0], [0, 0, 17.0]], "born_charges_e": [{"site": "Ru", "mean": -5.69, "tensor": [[-6.74, 0, 0], [0, -5.76, 0.33], [0, 1.09, -4.57]]}, {"site": "As", "mean": 2.75, "tensor": [[3.49, 0, 0], [0, 2.69, 0.1], [0, -0.07, 2.08]]}, {"site": "P", "mean": 2.94, "tensor": [[3.25, 0, 0], [0, 3.07, 0.05], [0, -0.13, 2.49]]}]}, "structure": {"cell": {"a": 2.947, "b": 5.284, "c": 6.049}, "sites": [["Ru", "2a", 0, 0.2332, 0], ["As", "2a", 0, 0.4119, 0.3769], ["P", "2a", 0, 0.0772, 0.6367]], "relaxed_in": "r²SCAN", "starting_structure": "a calculated one from the Open Quantum Materials Database"}, "ground_state": {"method": "r²SCAN", "program": "dft", "energy_above_hull_meV_per_atom": 6, "magnetic_order": "none"}, "notes_on_the_results": {"notes": ["Where the gap without exact exchange is narrow or closed, as it is here, HSE06's electronic permittivity can be far off.", "The remaining notes are on the crystal's structure and ground state.", "At its size, the gap in r²SCAN is typically 20 to 40% too narrow, by our tests, and can be under half the real one."]}, "run_times": {"this_property": ["HSE06 single point (6 atoms, 90 k-points): 14 s on 16 vCPUs (AMD EPYC).", "HSE06 DFPT permittivity and Born charges with their ground state (6 atoms, 90 k-points, further k-points of its own for the field's response): 49 s on 16 vCPUs (AMD EPYC).", "Together these used 17 vCPU-minutes."]}}